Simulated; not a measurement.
{"formula": "Ca2P2O7·2H2O", "space_group": "P-1", "property": "Seebeck coefficient against doping and temperature", "of": {"carriers": "holes"}, "method": {"name": "Boltzmann equation at a constant relaxation time, on r²SCAN's bands with spin–orbit coupling", "program": "The DFT code and BoltzTraP2 26.3.1", "known_error": "In our only tests with gaps over 1 eV in r²SCAN, on three oxides and TiCoSb, whose gaps reach 2.2 eV, it fell short of all 14 measured coefficients, typically by a third. Our checks add no k-points between the lines that a note describes, so a value can occasionally be off by several times what they show, above all where many bands cross near an edge, as in a supercell."}, "notes": ["Each mass is that of one parabolic band with as many holes and the same conductivity or Seebeck coefficient.", "The values without an axis are for grains of all orientations side by side. In so low a symmetry the axes are the conductivity's principal ones, which are found anew at each doping and temperature.", "While one sign of carrier conducts, the coefficient depends on how the relaxation time changes with energy, and not on its length. The second set of values has scattering in proportion to the density of states, which in doped crystals missed measurements by more, nearly always falling short, and sometimes had the wrong sign.", "Doping only moves the Fermi level in the static crystal's bands, which is crude at 10²¹ per cm³. Phonon drag and polarons are left out, and whether the crystal can be so doped or so heated isn't calculated.", "The remaining notes are on the crystal's structure and ground state.", "The gap in r²SCAN is typically 20 to 30% too narrow, by our tests."], "caution": "Some of these results are doubtful; see the notes after them.", "structure": {"cell": {"a": 6.679, "b": 7.322, "c": 8.213, "alpha": 85.09, "beta": 77.26, "gamma": 72.56}, "sites": [["Ca", "2i", 0.1905, 0.2523, 0.0057], ["Ca", "2i", 0.2384, 0.6404, 0.2565], ["H", "2i", 0.1646, 0.2729, 0.5224], ["H", "2i", 0.1919, 0.0893, 0.6356], ["H", "2i", 0.1735, 0.0533, 0.3544], ["H", "2i", 0.3995, 0.9863, 0.2432], ["P", "2i", 0.2406, 0.5078, 0.6864], ["P", "2i", 0.3334, 0.7879, 0.8534], ["O", "2i", 0.0222, 0.5118, 0.7992], ["O", "2i", 0.101, 0.1673, 0.5615], ["O", "2i", 0.1588, 0.7605, -0.0008], ["O", "2i", 0.2483, 0.9996, 0.2444], ["O", "2i", 0.248, 0.4783, 0.5061], ["O", "2i", 0.2762, 0.7165, 0.6919], ["O", "2i", 0.3221, 0.9975, 0.8152], ["O", "2i", 0.4108, 0.3627, 0.7637], ["O", "2i", 0.4427, 0.3306, 0.1296]], "relaxed_in": "r²SCAN", "starting_structure": "a measured one from the Crystallography Open Database"}, "values": {"net_doping_per_cm3": [1e+18, 1e+19, 1e+20, 1e+21], "seebeck_coefficient_microvolt_per_K": {"300 K": [759, 560, 362, 161], "600 K": [807, 608, 410, 210], "900 K": [827, 629, 430, 230]}, "seebeck_coefficient_with_scattering_by_density_of_states_microvolt_per_K": {"300 K": [756, 558, 360, 169], "600 K": [822, 623, 425, 228], "900 K": [841, 643, 444, 244]}, "seebeck_coefficient_by_axis_microvolt_per_K": {"best conducting": {"300 K": [759, 560, 362, 162], "600 K": [810, 612, 414, 215], "900 K": [830, 631, 433, 232]}, "second": {"300 K": [754, 556, 357, 154], "600 K": [792, 594, 395, 193], "900 K": [814, 616, 417, 216]}, "third": {"300 K": [781, 582, 384, 183], "600 K": [830, 631, 433, 234], "900 K": [853, 655, 456, 256]}}, "conductivity_over_relaxation_time_1e18_per_ohm_m_s": {"300 K": [0.0028, 0.028, 0.28, 2.4], "600 K": [0.0019, 0.019, 0.18, 1.7], "900 K": [0.0014, 0.014, 0.14, 1.3]}, "conductivity_over_relaxation_time_by_axis_1e18_per_ohm_m_s": {"best conducting": {"300 K": [0.0052, 0.052, 0.52, 4.6], "600 K": [0.0036, 0.035, 0.35, 3.3], "900 K": [0.0028, 0.028, 0.28, 2.6]}, "second": {"300 K": [0.0026, 0.026, 0.26, 2.2], "600 K": [0.0016, 0.016, 0.16, 1.4], "900 K": [0.0012, 0.012, 0.12, 1.1]}, "third": {"300 K": [0.00051, 0.0051, 0.051, 0.48], "600 K": [0.00041, 0.0041, 0.04, 0.39], "900 K": [0.00035, 0.0035, 0.035, 0.34]}}, "fermi_level_below_the_valence_band_top_eV": {"300 K": [-0.18, -0.12, -0.06, 0.0], "600 K": [-0.41, -0.29, -0.17, -0.04], "900 K": [-0.65, -0.47, -0.29, -0.1]}, "conductivity_mass_in_electron_masses": {"300 K": [10, 10, 10, 12], "600 K": [15, 15, 15, 16], "900 K": [20, 20, 20, 21]}, "seebeck_mass_in_electron_masses": {"300 K": [7.8, 7.8, 7.7, 6.8], "600 K": [5.6, 5.6, 5.6, 5.2], "900 K": [4.4, 4.4, 4.4, 4.1]}, "highest_power_factor_over_relaxation_time_1e10_W_per_m_K2_s": {"300 K": 6.6, "600 K": 7.6, "900 K": 7.1}, "doping_at_that_power_factor_per_cm3": {"300 K": 7e+20, "600 K": 1e+21, "900 K": 1e+21}, "seebeck_coefficient_at_that_power_factor_microvolt_per_K": {"300 K": 195, "600 K": 210, "900 K": 230}, "gap_of_these_bands_eV": 5.88}, "ground_state": {"method": "r²SCAN", "program": "dft", "energy_above_hull_meV_per_atom": 6, "magnetic_order": "none"}, "notes_on_the_results": {"notes": ["The holes are so heavy that they may hop rather than move in bands, which the calculation assumes.", "The bands have a gap of 5.88 eV, against a gap of 5.88 eV without spin–orbit coupling.", "Within 0.3 eV of their top, the valence bands have maxima at the zone-boundary point k = (0, 0.5, 0.5) (one valley), at the zone-boundary point k = (0, 0, 0.5) (one valley, 0.07 eV lower), at a point near k = (0.25, −0.2, 0.52) (2 valleys, 0.22 eV lower) and at the zone-boundary point k = (0.5, 0.5, 0.5) (one valley, 0.30 eV lower). Here k is in the reciprocal axes of the conventional cell. Valleys with a barrier of under 15 meV between them count as one. Where two bands cross, the interpolation can make the crossing look like a valley.", "The sums count the calculated bands' states within 1.2 eV of the band edges, with BoltzTraP2's limit on the Fermi function's argument (fd._FD_XMAX) set to 60. For the second set, our script finds the mean squared velocity at each energy in bins of 0.005 meV, on up to eight randomly shifted k-meshes.", "BoltzTraP2 interpolated the bands from 494 k-points that symmetry leaves distinct, and misses further points near the edges by about 1 meV. The crystal's lattice planes lie up to 8.0 Å apart, so each k-point near a band edge was put on a line of 12 across the zone, at right angles to those planes. As a check, the sums were repeated with lines of half as many, and with a Fourier series that is smoother from one line to the next, each time with other random shifts. That changes the given tables of Seebeck coefficients and conductivities by 2% or less, with a coefficient's size taken as at least 86 μV/K and at most 500.", "The highest power factor is sought among the dopings of 10¹⁷ to 10²¹ per cm³ that give the coefficient the carriers' own sign, and leave the Fermi level within 0.5 eV of the gap. At 600 and 900 K it is still rising at one of those limits."]}, "run_times": {"this_property": ["r²SCAN+SOC single point with band energies, 3 runs (34 atoms, 32 k-points): from 19 s (bands at 7 k-points) to 73 s (bands at 93 k-points) on 16 vCPUs (AMD EPYC), summing to 2.2 min.", "r²SCAN+SOC single point with band energies, 2 runs (34 atoms, 32 k-points): 1.8 min (bands at 190 k-points) and 5.7 min (bands at 189 k-points) on 16 vCPUs (Intel Xeon).", "BoltzTraP2, band interpolation and Boltzmann transport, 3 runs (34 atoms, 14 bands): from 18 s (494 irreducible k-points) to 21 s (266 irreducible k-points) on 4 vCPUs (AMD EPYC), summing to 58 s.", "BoltzTraP2, band interpolation and search for valleys (34 atoms, 14 bands, 121 irreducible k-points): 3 s on 4 vCPUs (AMD EPYC).", "Together these used 2.7 vCPU-hours."]}}